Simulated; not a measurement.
{"material": "amorphous Zn₀.₆Dy₀.₄O₀.₈₇N₀.₂₂ on Ge", "family": "amorphous insulators on silicon, germanium and other cubic channels", "design": {"channel": "Ge", "host": "Zn", "guest": "Dy", "share": 0.4, "nitrogen": 0.2}, "what": "band alignment of amorphous Zn₀.₆Dy₀.₄O₀.₈₇N₀.₂₂ and Ge(001), as the mean of 10 stacks", "method": "A stack is periodic, with two abrupt interfaces on Ge(001), and has no native oxide, interlayer, hydrogen or fixed charge. The insulator has just enough extra anions to take the electrons of the faces' cut bonds. The insulator was melted and quenched between the faces by the learned potential PET-MAD, with every mass set to 25 u, under restraints that keep the channel whole, its back bonds free of anions, the anions apart and the film unpolarised. Then r²SCAN relaxed it for up to about eight steps at one k-point, with the channel's inner planes held, and lined up the two sides by the potentials at their atoms. The insulator's edges are medians over 6 cells of the glass alone, which PET-MAD quenched and r²SCAN relaxed. They are from PBE0 with 1/ε∞ of exact exchange, in one snapshot of PET-MAD's zero-point and 300 K vibrations. The channel's edges are HSE06's at r²SCAN's lattice, with the valence edge raised as spin–orbit coupling raises r²SCAN's. The code is our DFT code, but for the channel's lattice and spin–orbit shift and the glass's ε∞, which are VASP's. The optical permittivity is from r²SCAN in VASP.", "check_against_measurements": {"summary": "This method failed its check, against internal photoemission from one group on 12 channels and photoemission from seven groups on silicon. Between channels, a change in the insulator's conduction edge over the channel's valence edge was 0.68 eV off (root mean square), where 0.5 was allowed and predicting no change gives 0.70. A change of insulator was 0.69 eV off for electrons, against 0.64, and 0.87 for holes, against 0.92. Without silica, both were about twice as far off as predicting no change. Against internal photoemission, the conduction edges of insulators other than silica lay 0.5 eV too low on silicon, on average, and 0.5 eV too high on germanium. Barriers for holes were 0.7 eV too high on average, and Al₂O₃'s and HfO₂'s on silicon 0.9 to 2.3 eV too high. Nine of the alloy channels weren't compared, SiGe among them. The channel's gap, which the barrier for electrons subtracts, is unchecked, as are the density, the permittivity and the bonds.", "properties": {}}, "known_limit": "Where our DFT code holds a lanthanide's 4f shell in the core, it uses pslibrary's PAW files with an added f projector. That projector was set by agreement with VASP, so a repeat in VASP isn't wholly independent.", "caveats": ["The potential feels no long-range field, and it sets where the ions near the interface end up, and so the interface's dipole. Melting eight pairs again in r²SCAN moved their mean barriers by up to 0.7 eV, and the standard errors leave that out.", "A stack has a gap if r²SCAN gives it over 0.3 eV at its one k-point. The others are averaged in, and the mean is unsound if they are the majority.", "The learned potential treated Dy as Y. DFT has Dy with its 4f shell in the core, so the edges leave out any 4f levels.", "By our own rule, a cell is partly crystallised if its cations' strongest Bragg peak is over half a perfect crystal's. Glassy ones have 0.15 to 0.4 of it, and some lie between.", "The hybrid's gaps of these glasses can miss those of real films by about 2 eV either way. Silica's is 9.9 eV against a measured 8.9 (Afanas'ev and Stesmans, 2000)."], "percent_of_stacks_with_a_gap": 80.0, "channel_gap_ev": 0.618, "values": {"electron_barrier_ev": 0.892, "hole_barrier_ev": 1.624, "insulator_gap_ev": 3.134, "density_g_cm3": 6.909, "optical_permittivity": 4.471}, "standard_errors_of_sampling": {"electron_barrier_ev": 0.122, "hole_barrier_ev": 0.129, "insulator_gap_ev": 0.044, "density_g_cm3": 0.093, "optical_permittivity": 0.064}, "standard_deviation_between_stacks_ev": 0.368, "with_the_glass_edges_from": {"r2scan": {"electron_barrier_ev": 0.384, "hole_barrier_ev": 0.915}, "hse06": {"electron_barrier_ev": 0.695, "hole_barrier_ev": 1.532}, "dielectric_dependent_pbe0_at_rest": {"electron_barrier_ev": 0.966, "hole_barrier_ev": 1.759}}, "partly_crystallised_but_counted_with_the_rest": {"stacks": "0 of 10", "cells_of_the_glass": "0 of 6"}, "definitions": "The barrier for holes is the channel's valence edge less the insulator's, and that for electrons is the insulator's conduction edge less the channel's. By our own rule, the glass's valence edge passes over one filled level for every 20 anions, which in oxides usually puts it 0.2 to 0.7 eV under the highest, and with nitrogen can put it further. Its conduction edge passes over up to as many empty levels that are spread over fewer than ten atoms.", "run_times": ["r²SCAN and HSE06 on the channel's crystal in our DFT code (8 atoms): 44 s on 16 vCPUs (Intel Xeon).", "melt, quench and vibrations of the glass with PET-MAD, 6 runs (115 atoms): 954 to 3,146 s each on 4 vCPUs (AMD EPYC, Intel Xeon).", "r²SCAN relaxation of the glass in our DFT code, 6 runs (115 atoms): 404 to 1,862 s each on 16 vCPUs (Intel Xeon).", "levels of the glass in our DFT code, once with HSE06 and twice with dielectric-dependent PBE0, 6 runs (115 atoms): 347 to 795 s each on 16 vCPUs (AMD EPYC, Intel Xeon).", "melt and quench of the insulator on the channel with PET-MAD, 10 runs (249 atoms): 669 to 1,585 s each on 16 vCPUs (AMD EPYC, Intel Xeon).", "r²SCAN relaxation of the stack in our DFT code, 10 runs (249 atoms): 342 to 769 s each on 16 vCPUs (AMD EPYC, Intel Xeon)."]}